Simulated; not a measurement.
{"formula": "Na2VPN4", "space_group": "I-4", "property": "spin–orbit splittings at the band edges", "method": {"name": "r²SCAN with spin–orbit coupling", "program": "dft", "known_error": "In our tests on 11 semiconductors with no atom heavier than tellurium, r²SCAN's split-off energies were typically 5% under the measured ones (in Carrier and Wei, arXiv:cond-mat/0403409), while its gaps are usually too narrow, and its spin splittings have had only one test against measurement (Sakano et al., arXiv:1205.3005)."}, "notes": ["The bands, and so the gap, were made self-consistent with spin–orbit coupling, with no atom moved.", "Coordinates of k are in the reciprocal axes of the conventional cell.", "The remaining notes are on the crystal's structure and ground state.", "The gap in r²SCAN is typically 20 to 30% too narrow, by our tests."], "structure": {"cell": {"a": 5.077, "c": 7.673}, "sites": [["Na", "2a", 0, 0, 0], ["Na", "2c", 0, 0.5, 0.25], ["V", "2b", 0, 0, 0.5], ["P", "2d", 0, 0.5, 0.75], ["N", "8g", 0.1269, 0.2648, 0.6302]], "relaxed_in": "r²SCAN", "starting_structure": "a calculated one from the Open Quantum Materials Database"}, "values": {"r²SCAN_gap_without_the_coupling_eV": 2.18, "r²SCAN_gap_with_the_coupling_eV": 2.18, "valence_top_at": "Γ", "conduction_bottom_at": "zone-boundary point k = (0, 0, 1)", "valence_spin_splitting_meV": 0, "conduction_spin_splitting_meV": 0, "conduction_spin_splitting_coefficient_α_eV_Å": "under 0.05"}, "ground_state": {"method": "r²SCAN", "program": "dft", "energy_above_hull_meV_per_atom": 10, "magnetic_order": "none"}, "notes_on_the_results": {"notes": ["Without the coupling, neither edge is a threefold level that lies clear of the other bands, so no split-off energy is given.", "Spins at the valence edge: the band's two branches lie within 1 meV of each other. At Γ the level is fourfold, or nearly, so no one linear coefficient describes it.", "Spins at the conduction edge: the band's two branches lie within 1 meV of each other. Near the zone-boundary point k = (0, 0, 1) they have no splitting that is linear in k, or one with a coefficient under 0.05 eV Å. The fit gives about 0.014, which is too small to be resolved here."]}, "run_times": {"this_property": ["r²SCAN+SOC single point with band energies (8 atoms, 5×5×5 k-mesh, with a search for the band edges over many further k-points): 5 s on 16 vCPUs (AMD EPYC)."]}}